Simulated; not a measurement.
{"formula": "CoPd2F9", "space_group": "C2", "property": "piezoelectric response", "method": {"name": "PBEsol+U (U = 3.32 eV on Co and 3.5 eV on Pd), from the Berry phases and stresses of strained cells, the Born charges and the vibrations at Γ, at 0 K", "program": "dft", "known_error": "In our tests of r²SCAN on three crystals like wurtzite, d₃₃ was 2 to 20% from the measured one, and a soft crystal's coefficients, or those whose electrons' and atoms' parts largely cancel, can be much further off; none of those tests was on a magnet or was in PBEsol+U."}, "notes": ["The remaining notes are on the crystal's structure and ground state.", "r²SCAN+U can choose the wrong magnetic order, or give one to a crystal that really has none.", "With a U, an order of the d orbitals can distort a crystal far more than it really does."], "caution": "The crystal's structure or ground state is in some doubt; see the notes after the results.", "structure": {"cell": {"a": 8.57, "b": 4.865, "c": 7.201, "beta": 90.03}, "sites": [["Co", "2a", 0, 0, 0], ["Pd", "4c", 0.1722, 0.5047, 0.3358], ["F", "2b", 0, 0.6448, 0.5], ["F", "4c", 0.0253, 0.3266, 0.1736], ["F", "4c", 0.1543, 0.8574, 0.8208], ["F", "4c", 0.1619, 0.823, 0.1774], ["F", "4c", 0.171, 0.1743, 0.4986]], "relaxed_in": "r²SCAN+U (U = 2.3 eV on Co)", "starting_structure": "a calculated one, made by putting other elements into a structure from the Materials Project or the Crystallography Open Database and relaxing it with the learned potential PET-OMat"}, "values": {"largest_longitudinal_e_C_per_m2": null, "largest_longitudinal_d_pC_per_N": null, "largest_shear_d_pC_per_N": null, "size_of_hydrostatic_d_pC_per_N": null, "largest_longitudinal_g_mV_m_per_N": null, "largest_thickness_coupling_k2_percent": null, "largest_shear_thickness_coupling_k2_percent": null, "largest_clamped_film_e31f_C_per_m2": null, "largest_harvesting_figure_GPa": null, "e_C_per_m2": null, "d_pC_per_N": null}, "ground_state": {"method": "r²SCAN+U", "program": "dft", "energy_above_hull_meV_per_atom": 67, "magnetic_order": "ferrimagnetic"}, "notes_on_the_results": {"notes": ["For one entry of the Born tensor of the site F1, PBEsol+U, on its own structure, gives 6.31 e and HSE06 gives 11.19 e. So large a difference is rare in our runs, and either calculation's Born charges may be far off, as may any figure that rests on them.", "No reliable coefficients were found. In r²SCAN+U the gap is under 0.3 eV, so the crystal was relaxed again in PBEsol+U, with a U of 3.32 eV on Co and 3.5 eV on Pd. These results are for that crystal, and the structure that is given is the one from which it began. The new cell is 0.7% larger, and its gap on the k-mesh is 0.43 eV. A vibration at Γ is imaginary, at 385i cm⁻¹, so in PBEsol+U the crystal would distort, unless zero-point motion or heat holds it. The response to a strain is given only at a minimum. That vibration's kinetic energy is 97% F. Moving the atoms along the vibration at 385i cm⁻¹ would lower the space group to P1.", "The remaining notes are on the crystal's structure and ground state.", "The crystal's relaxation began in space group P321 with 12 atoms in the primitive cell, and didn't keep that symmetry.", "The gap depends on the magnetic order: on the k-points of the final runs in r²SCAN+U, an order with opposed spins at +5.0 meV per Co has a gap about 0.4 eV wider than the given order's.", "The crystal has moments on Pd, which has no U, and in our tests on such compounds so narrow a gap in r²SCAN+U was typically a seventh of HSE06's."]}, "run_times": {"this_property": ["PBEsol+U single point, 12 runs (12 atoms, spin-polarised): from 16 s (36 k-points, light settings) to 39 s (64 k-points) on 4 vCPUs (Intel Xeon), summing to 4.9 min.", "PBEsol+U single point (12 atoms, 288 k-points, spin-polarised): 25 s on 16 vCPUs (Intel Xeon).", "PBEsol+U search for the lowest filling of the orbitals, 2 runs (12 atoms, 18 k-points, spin-polarised, light settings): 19 to 51 s each on 4 vCPUs (Intel Xeon).", "PBEsol+U relaxation, 2 runs (12 atoms, spin-polarised): 15 s (288 k-points, 2 steps) and 17 s (120 k-points, 9 steps) on 16 vCPUs (AMD EPYC).", "PBEsol+U single point with band energies, 3 runs (12 atoms, 288 k-points, spin-polarised): from 13 s (bands at 34 k-points) to 67 s (bands at 218 k-points) on 16 vCPUs (AMD EPYC), summing to 93 s.", "PBEsol+U DFPT Γ-point phonons, permittivity and Born charges with their ground state (12 atoms, 288 k-points, 1,152-point k-mesh for the field's response in a reduced basis, 4,160-point k-mesh for the sum of the electric susceptibility, spin-polarised): 4.2 h on 16 vCPUs (Intel Xeon).", "Together these used 68 vCPU-hours."]}}